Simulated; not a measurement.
{"material": "amorphous Si₅₀Al₃₆Ti₁₄ oxide", "nominal_atomic_percent": {"Al": 12.77, "O": 64.54, "Si": 17.73, "Ti": 4.96}, "how_its_cells_were_made": "The learned potential PET-MAD-S 1.6 cooled 6 melts of about 100 atoms (starting temperature 3900 to 4400 K) at 86 to 97 K/ps, with its pressure corrected to DFT's, to 45% of their starting temperature, and then to 300 K in a few ps. VASP, in r²SCAN+rVV10 without spin, then relaxed each glass's atoms and volume at 0 K. Springs kept the hot anions from pairing. So fast a quench leaves more disorder than a real glass has, and the composition may really crystallise or unmix.", "cell": "Number 2 of 6. One cell's values scatter about the glass's.", "atoms_in_the_cell": {"Al": 12, "O": 62, "Si": 17, "Ti": 5}, "structure": {"method": "A learned potential's quench, last relaxed in r²SCAN+rVV10 by our DFT code.", "cubic_cell_side_angstrom": 10.885, "positions_angstrom": {"Al": [[3.6, 10.85, 2.11], [5.13, 9.99, 10.39], [9.52, 6.26, 9.49], [0.82, 6.07, 8.18], [0.36, 5.64, 2.71], [4.69, 4.68, 4.29], [5.07, 1.94, 8.91], [5.59, 9.93, 6.13], [8.29, 9.98, 10.7], [1.05, 1.17, 5.26], [2.44, 3.44, 8.68], [0.88, 7.5, 0.39]], "O": [[10.59, 8.62, 5.11], [2.37, 0.01, 0.95], [3.49, 4.14, 3.16], [2.03, 0.51, 6.55], [2.33, 8.34, 5.36], [5.06, 7.57, 1.56], [7.1, 4.74, 1.86], [3.8, 9.42, 3.07], [1.71, 0.1, 9.3], [4.06, 8.67, 10.27], [0.6, 9.14, 10.86], [6.52, 9.47, 3.03], [3.76, 7.19, 7.38], [6.42, 1.24, 3.04], [10.72, 0.68, 0.26], [6.31, 6.68, 8.93], [8.07, 7.07, 2.69], [5.19, 10.77, 1.15], [3.6, 2.25, 8.08], [8.64, 2.46, 4.44], [4.77, 4.76, 8.23], [10.42, 1.61, 6.12], [9.25, 2.52, 8.64], [9.69, 9.23, 2.75], [1.88, 2.55, 1.84], [8.66, 0.29, 9.41], [4.59, 0.36, 9.32], [8.84, 7.66, 8.65], [5.36, 0.55, 5.35], [2.47, 7.38, 1.01], [8.6, 5.44, 10.67], [0.92, 6.46, 4.12], [8.27, 2.85, 0.41], [6.84, 9.28, 7.12], [3.89, 5.19, 5.73], [1.03, 2.92, 7.85], [4.97, 8.44, 5.28], [0.55, 0.01, 4.05], [10.21, 5.07, 8.27], [1.82, 2.52, 4.52], [10.12, 4.36, 3.09], [5.46, 3.14, 4.64], [10.55, 7.0, 1.68], [0.12, 3.31, 10.79], [6.71, 2.06, 8.74], [0.38, 6.67, 9.79], [1.33, 5.06, 1.39], [7.99, 1.12, 6.76], [2.34, 5.13, 8.02], [7.83, 0.08, 1.15], [6.26, 4.31, 10.31], [10.03, 4.23, 5.75], [5.71, 6.08, 3.69], [7.93, 5.0, 4.36], [3.99, 9.73, 7.11], [3.85, 1.44, 3.22], [2.63, 3.53, 10.38], [8.79, 8.44, 0.45], [8.93, 10.69, 4.74], [0.75, 6.97, 6.79], [4.25, 6.04, 10.47], [6.75, 9.42, 9.94]], "Si": [[10.21, 9.86, 4.14], [1.16, 10.62, 10.84], [7.61, 4.34, 0.38], [3.74, 5.58, 7.24], [8.09, 1.37, 8.34], [5.32, 1.64, 4.17], [5.44, 5.49, 9.55], [7.22, 5.75, 3.12], [1.54, 3.65, 0.68], [8.97, 1.24, 5.46], [3.64, 8.35, 6.26], [9.22, 4.0, 4.36], [9.21, 7.95, 1.91], [2.69, 2.77, 3.22], [6.59, 10.83, 2.11], [3.92, 7.42, 0.4], [0.88, 7.53, 5.3]], "Ti": [[9.76, 2.09, 10.54], [7.18, 8.22, 8.52], [5.14, 8.29, 3.22], [2.92, 0.31, 8.01], [10.34, 3.43, 7.34]]}}, "density": {"method": "The volume that VASP's r²SCAN+rVV10 gave after the learned potential's quench.", "known_error": "It was 4% from the measured density (root mean square) in 45 oxide glasses and dense films.", "g_per_cm3": 2.62}, "thermal_conductivity": {"method": "Calculated by the harmonic theory of Allen and Feldman, in r²SCAN+rVV10 without spin, by our plane-wave PAW DFT code. That relaxed the cell's atoms again at its volume, to 0.003 eV/Å, and found its force constants by perturbation theory, at 500 eV and Γ. They were interpolated to 4×4×4 wavevectors, with the long-ranged forces of the Born charges. A mode's diffusivity sums its couplings to the others by the heat flux, and we gave that sum's delta function a Gaussian's standard deviation of 1.5 meV, which is four spacings of the lower half of the modes. The modes have Bose–Einstein statistics, and the structure is frozen at every temperature. Anharmonicity, the long free paths of sound waves, any electrons' heat and a film's interfaces are left out.", "known_error": "It usually reads low, and it failed its check on films. For about 55 bulk oxide glasses at room temperature, it gave a median 0.8 of the measured value, and 0.65 to 1.1 for eight in ten. About a quarter of those were measured as diffusivities, which we multiplied by our own heat capacities. For 19 oxide and nitride films the median was 0.8 too, but that range was 0.5 to 1.6, and it predicted the changes between one laboratory's films no better than assuming none. In–Zn and In–Ga–Zn oxides read 0.45 to 0.75, and no oxide of Hf or Zr could be checked. Other temperatures are nearly unchecked, and the cold values can be much lower still, as Si₃N₄'s was at 100 K.", "at_300_k_w_per_m_k": 0.975, "along_x_y_and_z_at_300_k_w_per_m_k": [0.879, 1.02, 1.03], "by_temperature_w_per_m_k": {"100 K": 0.486, "150 K": 0.677, "200 K": 0.809, "250 K": 0.905, "300 K": 0.975, "400 K": 1.07, "500 K": 1.13, "600 K": 1.17}}, "dielectric_response": {"method": "Perturbation theory in r²SCAN+rVV10 by our DFT code, on a shifted 2×2×2 mesh, with the ions' part from the harmonic modes at Γ. One soft mode can dominate that part in a cell.", "known_error": "These weren't themselves checked against measurements. In 356 oxide cells both constants were a median 2% above those of a method in VASP, whose static constant erred by about 25% against measured oxides. That one was 1.6 to 1.8 times too high for five of nine films with much La or Zr, and only 0.4 to 0.6 of the four highest measured constants, those of Nb₂O₅, SrTa₂O₆, LaLuO₃ and a bismuth borate.", "electronic_dielectric_constant": 2.62, "static_dielectric_constant": 6.01, "mean_born_charges_e": {"Al": 2.81, "O": -1.76, "Si": 3.31, "Ti": 3.79}}, "run_times": ["r²SCAN+rVV10 relaxation, perturbation theory with a field and Allen–Feldman sums in our DFT code (96 atoms): 377 s on 16 vCPUs (AMD EPYC)."]}